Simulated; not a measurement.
{"formula": "Sr6CaHf(BO3)6", "space_group": "R-3", "property": "point defect", "of": {"defect": "F on O's site", "site": ["O", "18f", 0.0068, 0.2641, 0.1906]}, "method": {"name": "HSE06 supercell at one k-point, with the atoms held where r²SCAN left them after a search in PBEsol, and corrected for its size", "program": "VASP 6.6.1, with our DFT code for the band gap and the permittivities, and pydefect 0.10.1 for the correction"}, "notes": ["The study in r²SCAN has these doubts. A charge more negative than −1 would be unusual for this defect, and isn't counted. Its last electrons may be trapped on the host's atoms beside it. Whether a charge more negative than −1 is stable isn't known, since that turns on an energy that this method can't give. The hybrid ran only on its structures, so a level beside a charge of −2 isn't settled here either.", "Only the nearest neighbours are listed, so longer bonds may be left out.", "The remaining notes are on the crystal's structure and ground state.", "The gap in r²SCAN is typically 20 to 30% too narrow, by our tests."], "caution": "Some of these results are doubtful; see the notes after them.", "structure": {"cell": {"a": 12.291, "c": 9.325}, "sites": [["Sr", "18f", 0.0362, 0.4666, 0.3128], ["Ca", "3a", 0, 0, 0], ["Hf", "3b", 0, 0, 0.5], ["B", "18f", 0.0597, 0.1961, 0.2376], ["O", "18f", 0.0068, 0.2641, 0.1906], ["O", "18f", 0.0345, 0.8669, 0.1538], ["O", "18f", 0.0437, 0.1587, 0.3825]], "relaxed_in": "r²SCAN", "starting_structure": "a calculated one from the Materials Cloud three-dimensional crystals database, as copied in the data set Massive Atomic Diversity"}, "values": {"host_band_gap_eV": 6.46, "stable_charges": [1, -1], "further_charges_may_be_stable": true, "transition_levels": [{"charges": "+1/-1", "above_valence_band_eV": 4.95, "below_conduction_band_eV": 1.51}]}, "ground_state": {"method": "r²SCAN", "program": "our DFT code", "energy_above_hull_meV_per_atom": 0, "magnetic_order": "none"}, "notes_on_the_results": {"notes": ["Charges from +1 to −3 were calculated, in a supercell of 128 atoms whose images lie 12.3 Å apart. There, at one mean-value k-point, away from Γ, VASP relaxed 20 defect structures with PBEsol, and then, with r²SCAN, the best at each charge that the defect held. A relaxation stops, often at its first step in the second functional, once it is predicted to gain under 4 meV more in the first or 8 meV in the second, and that gain is counted. One that runs out of steps may have up to 50 meV left. The size correction (after Kumagai and Oba) uses a static permittivity of 11.5 to 11.7 by axis. Of three sites it is on the one that is lowest at a charge of +1, by 0.04 and 0.54 eV in PBEsol. Its other charges were started only there, and on another site its levels may differ.", "VASP then ran HSE06 on five of the defect's structures and on the perfect cell, with the atoms held. Those are the states that were stable in r²SCAN or might become so, and the hybrid hasn't tested any other charge. The valence-band top is the perfect cell's highest level, moved by r²SCAN's step from its k-point to the true top, and the gap of 6.5 eV is HSE06's by our DFT code. These values leave out spin–orbit coupling, which narrows the ground state's gap by 0.03 eV.", "As the Fermi level rises through the gap, the defect's charge seems to go from +1 to −1, then −2, then −3. (+1/−1) lies 4.95 eV above the valence-band top and 1.51 eV below the conduction-band bottom. It takes more than one electron at once (negative U), and there the charge 0 lies 0.40 eV higher. (−1/−2) isn't settled, and came out 6.07 eV above the valence-band top and 0.39 eV below the conduction-band bottom. (−2/−3) isn't settled, and came out 6.33 eV above the valence-band top and 0.14 eV below the conduction-band bottom.", "Counting from the valence-band top, the study from r²SCAN's energies, in the same gap, has (+1/−1) at 4.92 eV; (−1/−2) at 6.00 eV; (−2/−3) at 6.37 eV. Not all of that study's levels are settled.", "At a charge of +1, it has 1 B at 1.46 Å, where O had 1 B at 1.36 Å. At a charge of −1, it has 3 Sr at 2.36 to 2.57 Å and 3 O at 2.75 to 2.79 Å, where O had 1 B at 1.36 Å, 2 O at 2.39 Å and 2 Sr at 2.52 to 2.59 Å (of which 1 B is now 3.03 Å away), and lies 0.5 Å off the site, and one B atom has moved 1.2 Å away from the defect's site. At a charge of −2, with one unpaired electron and 66% of the atoms' spin on one Hf and one B, it has 3 Sr at 2.35 to 2.55 Å and 3 O at 2.77 to 2.82 Å, where O had 1 B at 1.36 Å, 2 O at 2.39 Å and 2 Sr at 2.52 to 2.59 Å (of which 1 B is now 3.08 Å away), and lies 0.5 Å off the site, and one B atom has moved 1.3 Å away from the defect's site. At a charge of −3, it has 4 Sr at 2.36 to 2.77 Å and 3 O at 2.74 to 2.86 Å, where O had 1 B at 1.36 Å, 2 O at 2.39 Å and 3 Sr at 2.52 to 2.79 Å (of which 1 B is now 2.94 Å away), and lies 0.4 Å off the site, and one B atom has moved 1.2 Å away from the defect's site.", "That near the conduction-band bottom, and at so high a charge, (−2/−3) may not lie in the gap at all, given the error of the correction for the cell's size.", "HSE06 often makes so wide a gap too narrow, by a few tenths of an eV or, in the widest, by over 2 eV, so levels may lie further from one edge or both than is given, and one just inside the true gap may be missed."], "on_the_method": {"known_error": "Twenty donors' levels were 0.13 eV from measured ones on average, but the eight deeper than 0.1 eV were 0.3 off and the worst 1.2."}}, "run_times": {"this_property": ["Our DFT code, HSE06 single point with band energies (32 atoms, 3×3×3 k-mesh, bands at 1 k-point): 1.8 min on 16 vCPUs (AMD EPYC).", "Our DFT code, r²SCAN single point with band energies (32 atoms, 54 k-points, bands at 4 k-points): 8 s on 16 vCPUs (AMD EPYC).", "Our DFT code, r²SCAN DFPT Γ-point phonons, permittivity and Born charges with their ground state (32 atoms, 3×3×3 k-mesh, further k-points of its own for the field's response): 65 s on 16 vCPUs (AMD EPYC).", "pydefect, finite-size charge corrections, 27 runs: 2 to 3 s each on 4 vCPUs, summing to 59 s.", "Its runs, timed or not, include those on the perfect crystal, and the semilocal search for the defect's structures."]}}